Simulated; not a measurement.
{"formula": "NiSe2I", "space_group": "C2/m", "property": "relaxed structure and formation energy", "method": {"name": "r²SCAN+rVV10", "program": "dft", "known_error": "On layered crystals in our tests, it missed measured formation enthalpies by 0.08 eV per atom and volumes by 1.9% on average. Its competing phases and elements may have used any of our builds. Put on one zero, their energies agreed within 0.13 meV per atom in nine of ten, but about one magnetic run in fifty ended in another state."}, "notes": ["The values with spin–orbit coupling rest on a further run, with no atom moved. All the others leave it out.", "The hull is built from a list of measured and predicted phases of these elements, in the same method. Most of those were relaxed by a learned potential and then loosely by DFT, which in a few left the potential's cell as it was.", "In our tests the cohesive energies of 22 transition metals missed by 0.4 eV per atom on average, and a compound carries its elements' errors in proportion.", "The states at the Fermi level are averaged over about 0.1 eV.", "A label such as Se1 counts that element's sites, in the structure's order.", "Our list of phases has no other structure of this formula, so none was compared."], "values": {"formation_energy_eV_per_atom": -0.215, "energy_above_hull_meV_per_atom": 45, "cohesive_energy_eV_per_atom": 3.16, "band_gap_eV": 0.0, "states_at_fermi_level_per_eV_per_atom": 0.44, "unenhanced_sommerfeld_coefficient_mJ_per_K2_per_mol_of_atoms": 1.05, "density_g_per_cm3": 5.42, "volume_Å3_per_atom": 26.33, "magnetic_order": "none", "formation_energy_with_spin_orbit_eV_per_atom": -0.216, "band_gap_with_spin_orbit_eV": 0.0, "states_at_fermi_level_with_spin_orbit_per_eV_per_atom": 0.47, "dimensions_of_bonding": 2, "is_polar": false, "nearest_neighbours_Å": {"Ni–Se": 2.32, "Se–Se": 2.38, "Ni–I": 2.57}, "neighbours": {"Ni": "5 Se (1 at 2.32, 2 at 2.39 and 2 at 2.42 Å) and 1 I at 2.57 Å [NiSe₅I octahedron, angles 83 to 96°]", "Se1": "3 Ni (1 at 2.32 and 2 at 2.39 Å)", "Se2": "1 Se at 2.38 Å and 2 Ni at 2.42 Å", "I": "1 Ni at 2.57 Å"}, "shortest_distances_of_other_pairs_Å": {"Ni–Ni": 3.52}, "lowest_mixture_of_other_formulas": [{"formula": "NiSe2", "space_group": "Pa-3", "share_of_atoms": 0.656, "formation_energy_eV_per_atom": -0.346, "structure_is_from": "the Materials Project"}, {"formula": "SeI3", "space_group": "C2/m", "share_of_atoms": 0.25, "formation_energy_eV_per_atom": -0.006, "structure_is_from": "OQMD"}, {"formula": "NiI2", "space_group": "R-3m", "share_of_atoms": 0.094, "formation_energy_eV_per_atom": -0.338, "structure_is_from": "the Materials Project"}], "energy_above_that_mixture_meV_per_atom": 45}, "structure": {"cell": {"a": 12.095, "b": 3.548, "c": 10.974, "beta": 116.54}, "sites": [["Ni", "4i", 0.2155, 0, 0.1171], ["Se", "4i", 0.1527, 0, 0.8836], ["Se", "4i", 0.4217, 0, 0.8852], ["I", "4i", 0.3116, 0, 0.3785]], "relaxed_in": "r²SCAN+rVV10", "before_relaxation": {"source": "a calculated one from the Open Quantum Materials Database", "space_group": "P-1", "cell": {"a": 3.582, "b": 6.289, "c": 10.263, "alpha": 93.77, "beta": 99.1, "gamma": 106.54}, "sites": [["Ni", "2i", 0.1032, 0.3127, 0.3828], ["Se", "2i", 0.261, 0.4195, 0.6124], ["Se", "2i", 0.468, 0.039, 0.386], ["I", "2i", 0.0466, 0.7564, 0.8727]]}}, "notes_on_the_results": {"notes": ["DFT reaches this structure both by itself and after a learned potential has taken the relaxation's first steps. No distortion of lower symmetry was looked for, except any that an order of spins or orbitals brings, so the crystal may be unstable against one.", "The crystal's relaxation began in space group P-1 with 8 atoms in the primitive cell, and ended within 0.03 Å of the higher symmetry of space group C2/m.", "Through its 5 Se and 1 I, Ni shares edges with 4 Ni.", "The strongest bonds, judged by their lengths, form layers, and the shortest contact between those is I–I at 4.00 Å.", "The formation energy is relative to ferromagnetic fcc Ni, trigonal Se and solid I₂.", "Weak moments appear on a coarse mesh of k-points, but not on the finest."]}, "run_times": {"relaxation_and_ground_state": ["The learned potential PET-OMat, first guess at the structure, which DFT may not use (8 atoms): 11 s on 4 vCPUs (Intel Xeon).", "r²SCAN+rVV10 single point, 2 runs (8 atoms, 48 k-points, spin-polarised): 26 to 28 s each on 4 vCPUs (Intel Xeon).", "r²SCAN+rVV10 single point, 12 runs (light settings): from 18 s (8 atoms, 180 k-points) to 49 s (8 atoms, 192 k-points, spin-polarised) on 16 vCPUs (Intel Xeon), summing to 6.0 min.", "r²SCAN+rVV10 relaxation, 5 runs (8 atoms, spin-polarised): from 23 s (80 k-points, 5 steps) to 3.8 min (448 k-points, 6 steps) on 16 vCPUs (Intel Xeon), summing to 8.4 min.", "r²SCAN+rVV10 single point with band energies (8 atoms, 220 k-points, bands at 562 k-points): 22 s on 16 vCPUs (Intel Xeon).", "r²SCAN+rVV10 single point with density of states (8 atoms, 96 k-points, 768-point k-mesh for the density of states): 26 s on 16 vCPUs (Intel Xeon).", "r²SCAN+rVV10+SOC single point with density of states (8 atoms, 96 k-points, 768-point k-mesh for the density of states): 73 s on 16 vCPUs (Intel Xeon).", "Together these used 4.4 vCPU-hours."]}}